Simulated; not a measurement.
{"step": "cyclo[CH(SiCl)CHCHCHCH]* → cyclo[CH(Si)CHCHCHCH]* + Cl*", "face": "tetragonal MoSi₂(110)", "about": "Part of a network of reactions for the thermal atomic layer deposition of MoSi2 on itself. The slab was cut from the crystal at rev-vdW-DF2's lattice (a = 3.215, c = 7.867 Å), and is 6.8 Å thick, with its lowest 50% of atoms held and Mo and Si outermost. In rev-vdW-DF2 its surface energy is 8% above that of the lowest face that was tried, (112), at chemical potentials midway between those of the film's equilibria with its two neighbouring solids. In rev-vdW-DF2's tests of this slab with Cl, CO and an adatom, a finer k-mesh than the energies' moved an energy of adsorption by up to 0.005 eV (0.2%), a wider cell (where the site was the same) by 0.007 eV (0.3%), and more held layers by 0.04 eV (2.1%), where the percentages are of those energies' mean size. The film is taken to be this form of the crystal, though it may grow in another, or be amorphous.", "method": "Plane-wave PAW DFT in our DFT code. rev-vdW-DF2 made the structures and vibrations, from starts that learned potentials proposed, and r²SCAN+rVV10, optB88-vdW and RPBE are single points on those structures. optB88-vdW is close kin to rev-vdW-DF2, so their agreement shows little, and RPBE has no dispersion, so it binds large fragments too weakly. A star marks what is adsorbed. Each fragment is alone in its cell on a clean face, where a film that grows is crowded and rough. Energies are electronic, with no zero-point energy unless they say so. The slab is Mo28Si56, with its lowest 42 atoms held, in a cell of 1.25 nm² by 25 Å, with a dipole correction. Its k-mesh is 2×2 shifted for structures and 3×3 for energies, which are extrapolated from a Gaussian smearing of 0.2 eV. Each energy had a search for lower electronic states. rev-vdW-DF2's also tested for a magnet, and the other methods have spin only where it found one. Wavenumbers are with the slab held still, so by the reduced mass the stretch of a bond to one of its atoms is too low, by up to about half where that atom is much the lighter. Reactants and products are each at their lowest found, and apart, from runs that aren't among those timed here. Atoms count as bonded within 1.22 times the sum of their covalent radii plus 0.1 Å, and hollows of different stacking aren't told apart.", "search": "The learned potential PET-MAD began 18 scans and 40 guesses with the bonds half made, and refined the lowest, which it also tried at 24 other places. Another learned potential climbed from 32 copies of the lowest tops. DFT tried 3 of the lowest paths, and a lower one may exist. Moves between sites and conformers are taken to be faster than the step. One calculator jumped between all these structures, which is the likely cause of any warning on its trajectory's energy.", "known_errors": ["Against 15 barriers of small molecules on Ru, Rh, Ir and NiAl, derived from measurements (three are those of functionals that match molecular beams, one of them RPBE), the mean absolute error was 0.41 eV (46% of the mean size) in rev-vdW-DF2, 0.50 (55%) in r²SCAN+rVV10, 0.35 (39%) in optB88-vdW and 0.16 (18%) in RPBE. On average rev-vdW-DF2 put the 7 from the gas 0.56 eV (77%) too low, the 5 splittings on the surface 0.29 eV (31%) too low and the 3 recombinations 0.28 eV (22%) too high. In rev-vdW-DF2, 29 differences between them of over 0.2 eV (0.87 on average) were 58% off, and 86% had the right sign. So rev-vdW-DF2 missed our pass mark (0.2 eV and 25%, with differences under 50% off and 85% right in sign). RPBE met it. Trends between faces are barely tested. No measured case had a halogen, a precursor or a large ligand, or was on Mo or a silicide.", "A random 162 steps were searched again on PET-MAD alone, about three times as hard and from another seed. In rev-vdW-DF2 its top was over 0.1 eV lower (about 14% of a typical barrier) in 24, and that much higher in 11. Only 10 of the lower ones were converged saddles that lead to the products, and those were at most 0.5 eV lower.", "As a test of the program alone, VASP made r²SCAN+rVV10 single points on the same structures for 1099 steps of smaller fragments without spin. Its barriers differed from our DFT code's by a mean 0.004 eV (0.6% of their mean size), and by at most 0.03."], "outcome": "The top is a saddle that was converged on DFT's forces, with a negative curvature along its mode. DFT relaxations from its two sides gave the structures before and after it. Those could stop at 0.05 eV/Å, so either may be a shelf and no true minimum. The saddle's mode hardly changes the reacting Cl–Si distance, so it's mainly another motion, such as a turn, a slide or an approach to the slab.", "top_above_the_reactants_eV": {"rev-vdW-DF2": 0.62, "r²SCAN+rVV10": 0.75, "optB88-vdW": 0.5, "RPBE": 0.49, "range": "0.26 eV, 44% of their mean size (0.25 eV without RPBE)"}, "reaction_energy_eV": {"rev-vdW-DF2": 0.22, "r²SCAN+rVV10": 0.23, "optB88-vdW": 0.1, "RPBE": -0.02, "range": "0.25 eV, 175% of their mean size (0.13 eV without RPBE)", "signs": "too near zero to tell"}, "rates": {"about": "By transition-state theory, at kT/h over the highest in free energy of the top and the two sides, with no tunnelling, diffusion or count of equivalent paths. Where two fragments meet, a constant is per site, and is to be multiplied by both coverages. The adsorbate's atoms vibrate harmonically on a rigid slab, with imaginary modes and those under 50 cm⁻¹ raised to that, which understates the entropy of what is loosely bound.", "°C": [200, 300, 400], "forward": {"rev-vdW-DF2_zero_point_change_to_the_top_eV": 0.0, "rev-vdW-DF2_prefactor_over_the_top_at_300_°C_per_s": "3.2e+13", "log10_rate_constant_per_s": {"rev-vdW-DF2": [6.8, 8.1, 8.9], "r²SCAN+rVV10": [5.5, 6.9, 8.0], "optB88-vdW": [8.1, 9.1, 9.8], "RPBE": [8.2, 9.2, 9.9], "range": [2.7, 2.3, 1.9], "range_without_RPBE": [2.6, 2.2, 1.8]}}, "backward": {"rev-vdW-DF2_zero_point_change_to_the_top_eV": -0.01, "rev-vdW-DF2_prefactor_over_the_top_at_300_°C_per_s": "1.5e+12", "log10_rate_constant_per_s": {"rev-vdW-DF2": [8.0, 8.7, 9.2], "r²SCAN+rVV10": [6.7, 7.7, 8.4], "optB88-vdW": [8.0, 8.8, 9.3], "RPBE": [6.8, 7.7, 8.4], "range": [1.3, 1.1, 0.9], "range_without_RPBE": [1.3, 1.1, 0.9]}}}, "in_rev-vdW-DF2": {"apart": {"cyclo[CH(SiCl)CHCHCHCH]*": "Si to 1 Mo and 1 Si; C to 1 Mo (×2); C to 1 Si (×2)", "Cl*": "Cl to 1 Mo", "cyclo[CH(Si)CHCHCHCH]*": "Si to 2 Mo and 2 Si; C to 1 Mo (×2)"}, "along_the_path": {"before": {"eV_against_the_top_on_the_structures_mesh": -0.04, "parting_Cl1–Si2_Å": 2.13, "bonded": "Si to 1 Mo and 1 Si; C to 1 Mo (×2)"}, "top": {"eV_against_the_top_on_the_structures_mesh": 0.0, "parting_Cl1–Si2_Å": 2.2, "bonded": "Si to 1 Mo and 1 Si; C to 1 Mo (×2)"}, "after": {"eV_against_the_top_on_the_structures_mesh": -0.46, "parting_Cl1–Si2_Å": 3.75, "bonded": "Cl to 1 Mo; Si to 2 Mo and 2 Si; C to 1 Mo"}}, "at_the_top": {"bonds_to_the_slab_Å": {"Si2–Mo(s)": [2.44], "Si2–Si(s)": [2.51], "C5–Mo(s)": [2.6], "C7–Mo(s)": [2.59]}, "own_bonds_Å": {"Cl1–Si2": 2.2, "Si2–C3": 1.93, "C3–C5": 1.51, "C5–C7": 1.4, "C7–C9": 1.46, "C3–C11": 1.49, "C9–C11": 1.36}, "bader_charge_e": -0.39, "bader_charges_e": {"Cl1": -0.73, "Si2": 1.08, "C3": -0.59, "C5": -0.14, "C7": -0.13, "C9": -0.05, "C11": -0.06}, "work_function_eV": {"clean": 4.45, "with_it": 4.3}, "d_band_centre_of_the_bonded_atoms_when_clean_eV": -0.11, "largest_move_of_a_slab_atom_Å": 0.14, "wavenumbers_cm-1": "29i 57 77 104 122 131 177 222 241 259 371 422 547 652 732 741 771 806 861 900 927 971 994 1012 1048 1089 1161 1247 1342 1376 1507 2897 3098 3103 3114 3123", "structure_Å": "Cl1 0.00 0.00 2.89; Si2 2.00 -0.32 2.02; C3 2.38 -1.90 3.07; H4 1.95 -1.65 4.06; C5 1.67 -3.11 2.52; H6 0.59 -3.23 2.62; C7 2.58 -4.17 2.48; H8 2.31 -5.22 2.50; C9 3.89 -3.67 2.90; H10 4.79 -4.28 2.95; C11 3.79 -2.35 3.21; H12 4.61 -1.71 3.54; Si(s) 1.02 -1.33 -0.07; Mo(s) 2.75 0.73 -0.05; Mo(s) 1.96 -3.72 0.01"}}, "run_times": ["a search for a fragment's poses with the learned potential PET-MAD (96 atoms): 1,071 s on 16 vCPUs (Intel Xeon).", "a search for a step's saddles with the learned potential PET-MAD (96 atoms): 795 s on 16 vCPUs (Intel Xeon).", "rev-vdW-DF2 search for a saddle and its ends in our DFT code, with the learned potential PET-MAD choosing the steps (96 atoms): 1,143 s on 16 vCPUs (AMD EPYC).", "rev-vdW-DF2 relaxation of a slab in our DFT code (84 atoms): 23 s on 16 vCPUs (AMD EPYC).", "rev-vdW-DF2 single point on a slab in our DFT code, with a search for lower electronic states, 3 runs (84 to 96 atoms): 23 to 313 s each on 16 vCPUs (AMD EPYC).", "r²SCAN+rVV10 single point on a slab in our DFT code, with a search for lower electronic states, 2 runs (84 to 96 atoms): 89 to 177 s each on 16 vCPUs (AMD EPYC).", "optB88-vdW single point on a slab in our DFT code, with a search for lower electronic states, 2 runs (84 to 96 atoms): 34 to 45 s each on 16 vCPUs (AMD EPYC).", "RPBE single point on a slab in our DFT code, with a search for lower electronic states, 2 runs (84 to 96 atoms): 37 to 42 s each on 16 vCPUs (AMD EPYC).", "searches for saddles and their ends with a learned potential, and not DFT (96 atoms): 30 s on one shared H100.", "rev-vdW-DF2 force constants of an adsorbate by finite differences in our DFT code, 2 runs (96 atoms): 711 to 2,844 s each on 16 vCPUs (AMD EPYC, Intel Xeon)."]}